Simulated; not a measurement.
{"formula": "La5Y3S8", "space_group": "R-3m", "property": "electric field gradients and quadrupole couplings", "method": {"name": "r²SCAN", "program": "dft", "known_error": "In our tests on 74 crystals, 83 quadrupole couplings of various elements lay typically 10% from the measured ones, and within 25% four times in five, though small ones can be far off."}, "notes": ["The gradients are for atoms at rest. Vzz is the tensor's principal value of largest size. A coupling is the size of eQVzz/h, for the isotope's tabulated quadrupole moment Q (Stone, IAEA, INDC(NDS)-0833, 2021). A site's number counts its element's sites in the structure's order."], "caution": "Some of these results are doubtful; see the notes after them.", "values": {"sites": {"La1": {"Vzz_1e21_V_per_m2": 1.96, "asymmetry": 0.0, "Vzz_axis": "along c", "isotope": "139La", "quadrupole_coupling_size_MHz": 9.79, "highest_NQR_line_MHz": 2.1}, "La2": {"Vzz_1e21_V_per_m2": -3.28, "asymmetry": 0.0, "Vzz_axis": "along c", "isotope": "139La", "quadrupole_coupling_size_MHz": 16.4, "highest_NQR_line_MHz": 3.51}, "La3": {"Vzz_1e21_V_per_m2": -1.76, "asymmetry": 0.61, "Vzz_axis": "at 48° to its shortest bond (to S)", "isotope": "139La", "quadrupole_coupling_size_MHz": 8.79, "highest_NQR_line_MHz": 1.81}, "Y": {"Vzz_1e21_V_per_m2": 0.71, "asymmetry": 0.72}, "S1": {"Vzz_1e21_V_per_m2": -0.36, "asymmetry": 0.0, "isotope": "33S", "quadrupole_coupling_size_MHz": 0.596, "highest_NQR_line_MHz": 0.298}, "S2": {"Vzz_1e21_V_per_m2": -1.86, "asymmetry": 0.19, "isotope": "33S", "quadrupole_coupling_size_MHz": 3.13, "highest_NQR_line_MHz": 1.57}}}, "structure": {"cell": {"a": 8.108, "c": 20.089}, "sites": [["La", "3a", 0, 0, 0], ["La", "3b", 0, 0, 0.5], ["La", "9d", 0.5, 0, 0.5], ["Y", "9e", 0.5, 0, 0], ["S", "6c", 0, 0, 0.2571], ["S", "18h", 0.1616, 0.8384, 0.5884]], "relaxed_in": "r²SCAN", "starting_structure": "a calculated one from the Alexandria database"}, "ground_state": {"method": "r²SCAN", "program": "dft", "energy_above_hull_meV_per_atom": 9, "magnetic_order": "none"}, "notes_on_the_results": {"notes": ["At La3, a coarser mesh of k-points changes the gradient by 6%.", "At Y, S1 and S2, a coarser mesh of k-points may change the gradient by up to a quarter, or by 0.04 × 10²¹ V/m² where it is small."]}, "run_times": {"this_property": ["r²SCAN single point with electric field gradients (16 atoms, 8×8×8 k-mesh): 14 s on 16 vCPUs (AMD EPYC).", "r²SCAN single point with electric field gradients (16 atoms, 6×6×6 k-mesh): 26 s on 4 vCPUs (AMD EPYC).", "Together these used 5.5 vCPU-minutes."]}}